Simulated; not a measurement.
{"formula": "Ba2ZrF8", "space_group": "Pnma", "property": "band gap under pressure", "method": {"name": "r²SCAN, from cells of slightly less and more volume with the shape and atoms relaxed, at 0 K", "program": "dft", "known_error": "In our tests of r²SCAN on nine mostly stiff crystals without moments, the gap's dE/d ln V was on average 1.0 eV from the measured one and its dE/dP 7 meV per GPa, though a soft crystal's error per GPa can be many times that."}, "notes": ["The remaining notes are on the crystal's structure and ground state.", "The gap of a halide in r²SCAN is typically 25 to 35% too narrow, by our tests."], "structure": {"cell": {"a": 9.696, "b": 5.609, "c": 11.921}, "sites": [["Ba", "4c", 0.0547, 0.25, 0.1604], ["Ba", "4c", 0.1389, 0.25, 0.5585], ["Zr", "4c", 0.2574, 0.25, 0.8586], ["F", "4c", 0.3524, 0.25, 0.0254], ["F", "4c", 0.3649, 0.25, 0.692], ["F", "8d", 0.0923, 0.0115, 0.363], ["F", "8d", 0.1428, 0.0153, 0.9621], ["F", "8d", 0.1575, 0.0103, 0.7539]], "relaxed_in": "r²SCAN", "starting_structure": "a calculated one from the Materials Project"}, "values": {"gap_slope_with_pressure_meV_per_GPa": 29.1, "gap_slope_with_log_volume_eV": -1.53, "least_direct_gap_slope_with_log_volume_eV": -1.51, "hydrostatic_bulk_modulus_GPa": 52.4}, "ground_state": {"method": "r²SCAN", "program": "dft", "energy_above_hull_meV_per_atom": 0, "band_gap_eV": 6.91, "magnetic_order": "none"}, "notes_on_the_results": {"notes": ["With 2% less and more volume (steps of 0.02 in ln V), and the shape and atoms relaxed, the pressure changes by +1.11 and −0.99 GPa, which is a bulk modulus of 52.4 GPa. Each 1% of volume changes a by 0.59%, b by 0.30% and c by 0.11%.", "The r²SCAN gap changes by +30 meV when squeezed and by −31 meV when stretched, so dE/d ln V is −1.53 eV and dE/dP is 29.1 meV per GPa.", "The least direct gap changes by +29 meV when squeezed and by −31 meV when stretched, so its dE/d ln V is −1.51 eV and its dE/dP is 28.7 meV per GPa."]}, "run_times": {"this_property": ["r²SCAN relaxation in a fixed cell, 8 runs (44 atoms, 60 k-points): from 21 s (1 step) to 53 s (5 steps) on 16 vCPUs, summing to 4.7 min.", "r²SCAN single point with band energies, 3 runs (44 atoms, 16 k-points): from 22 s (bands at 32 k-points) to 41 s (bands at 70 k-points) on 16 vCPUs (AMD EPYC), summing to 1.7 min.", "Together these used 1.7 vCPU-hours."]}}